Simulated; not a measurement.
{"formula": "BaGe7P12", "space_group": "R-3", "property": "Seebeck coefficient against doping and temperature", "of": {"carriers": "holes"}, "method": {"name": "Boltzmann equation at a constant relaxation time, on r²SCAN's bands with spin–orbit coupling", "program": "The DFT code and BoltzTraP2 26.3.1", "known_error": "In our only tests with gaps over 1 eV in r²SCAN, on three oxides and TiCoSb, whose gaps reach 2.2 eV, it fell short of all 14 measured coefficients, typically by a third."}, "notes": ["BoltzTraP2 interpolated the bands from 408 k-points that symmetry leaves distinct, and misses further points near the edges by about 1 meV.", "Each mass is that of one parabolic band with as many holes and the same conductivity or Seebeck coefficient. Those are of the holes alone, and count the undoped crystal's own among them.", "The values without an axis are for grains of all orientations side by side.", "While one sign of carrier conducts, the coefficient depends on how the relaxation time changes with energy, and not on its length. The second set of values has scattering in proportion to the density of states, which in doped crystals missed measurements by more, nearly always falling short, and sometimes had the wrong sign.", "Doping only moves the Fermi level in the static crystal's bands, which is crude at 10²¹ per cm³. Phonon drag and polarons are left out, and whether the crystal can be so doped or so heated isn't calculated.", "The remaining notes are on the crystal's structure and ground state.", "The gap in r²SCAN is typically 20 to 30% too narrow, by our tests."], "caution": "Some of these results are doubtful; see the notes after them.", "values": {"net_doping_per_cm3": [1e+18, 1e+19, 1e+20, 1e+21], "seebeck_coefficient_microvolt_per_K": {"300 K": [511, 316, 144, 63], "600 K": [632, 434, 247, 102], "900 K": [670, 497, 303, 128]}, "seebeck_coefficient_with_scattering_by_density_of_states_microvolt_per_K": {"300 K": [443, 249, 78, 6], "600 K": [543, 346, 157, 40], "900 K": [602, 414, 221, 73]}, "seebeck_coefficient_by_axis_microvolt_per_K": {"a": {"300 K": [507, 312, 139, 50], "600 K": [620, 423, 235, 92], "900 K": [663, 487, 294, 124]}, "c": {"300 K": [518, 323, 154, 79], "600 K": [650, 453, 266, 113], "900 K": [679, 511, 316, 133]}}, "conductivity_over_relaxation_time_1e18_per_ohm_m_s": {"300 K": [0.05, 0.5, 4.5, 27], "600 K": [0.037, 0.37, 3.4, 24], "900 K": [0.029, 0.28, 2.7, 21]}, "conductivity_over_relaxation_time_by_axis_1e18_per_ohm_m_s": {"a": {"300 K": [0.049, 0.49, 4.3, 22], "600 K": [0.034, 0.34, 3.1, 19], "900 K": [0.025, 0.25, 2.3, 17]}, "c": {"300 K": [0.053, 0.52, 4.9, 37], "600 K": [0.043, 0.43, 4.1, 34], "900 K": [0.037, 0.36, 3.5, 29]}}, "undoped_seebeck_coefficient_microvolt_per_K": {"900 K": 102}, "undoped_seebeck_coefficient_with_scattering_by_density_of_states_microvolt_per_K": {"900 K": 439}, "undoped_seebeck_coefficient_by_axis_microvolt_per_K": {"a": {"900 K": 164}, "c": {"900 K": 27}}, "undoped_conductivity_over_relaxation_time_1e18_per_ohm_m_s": {"900 K": 0.0069}, "undoped_conductivity_over_relaxation_time_by_axis_1e18_per_ohm_m_s": {"a": {"900 K": 0.0056}, "c": {"900 K": 0.0094}}, "undoped_carriers_of_each_sign_per_cm3": {"900 K": 1.4e+17}, "fermi_level_below_the_valence_band_top_eV": {"300 K": [-0.09, -0.03, 0.05, 0.19], "600 K": [-0.25, -0.13, 0.0, 0.17], "900 K": [-0.44, -0.26, -0.08, 0.15]}, "conductivity_mass_in_electron_masses": {"300 K": [0.56, 0.57, 0.63, 1.0], "600 K": [0.76, 0.77, 0.82, 1.2], "900 K": [0.99, 1.0, 1.0, 1.3]}, "seebeck_mass_in_electron_masses": {"300 K": [1.1, 1.2, 1.2, 2.2], "600 K": [1.5, 1.5, 1.5, 1.8], "900 K": [1.6, 1.6, 1.6, 1.6]}, "highest_power_factor_over_relaxation_time_1e10_W_per_m_K2_s": {"300 K": 11, "600 K": 28, "900 K": 38}, "doping_at_that_power_factor_per_cm3": {"300 K": 7e+20, "600 K": 5e+20, "900 K": 6e+20}, "seebeck_coefficient_at_that_power_factor_microvolt_per_K": {"300 K": 72, "600 K": 143, "900 K": 170}, "with_a_coefficient_of_at_least_100_microvolt_per_K": {"highest_power_factor_over_relaxation_time_1e10_W_per_m_K2_s": {"300 K": 9.9}, "doping_at_that_power_factor_per_cm3": {"300 K": 3e+20}, "seebeck_coefficient_at_that_power_factor_microvolt_per_K": {"300 K": 100}}, "gap_of_these_bands_eV": 1.28}, "structure": {"cell": {"a": 12.728, "c": 9.342}, "sites": [["Ba", "3a", 0, 0, 0], ["Ge", "3b", 0, 0, 0.5], ["Ge", "18f", 0.0296, 0.4284, 0.0461], ["P", "18f", 0.0047, 0.5701, 0.7062], ["P", "18f", 0.067, 0.8945, 0.6815]], "relaxed_in": "r²SCAN", "starting_structure": "a calculated one from the Open Quantum Materials Database"}, "ground_state": {"method": "r²SCAN", "program": "dft", "energy_above_hull_meV_per_atom": 0, "magnetic_order": "none"}, "notes_on_the_results": {"notes": ["The undoped crystal's own electrons and holes change the coefficient by 10 μV/K or more up to 10¹⁸ per cm³ at 900 K, and the second set's often at heavier doping and lower temperature too. Those values hang on the gap, and on giving electrons and holes the same relaxation time. r²SCAN usually makes a gap too narrow. HSE06 gives these bands a gap of 1.62 eV.", "The bands have a gap of 1.28 eV, against a gap of 1.28 eV without spin–orbit coupling.", "Within 0.3 eV of their top, the valence bands have maxima at the zone-boundary point k = (0.5, 0, 0.5) (3 valleys). Here k is in the reciprocal axes of the conventional cell. Valleys with a barrier of under 15 meV between them count as one.", "The undoped values hang on the gap, and the coefficient above all on the assumption that electrons and holes have the same relaxation time. At 300 and 600 K the gap is too wide for the sums to give them.", "The highest power factor is sought among the dopings of 10¹⁷ to 10²¹ per cm³ that give the coefficient the carriers' own sign, and leave the Fermi level within 0.5 eV of the gap. At 300 K its coefficient is under 100 μV/K in size, so the carriers' own conduction of heat would leave a poor thermoelectric."]}, "run_times": {"this_property": ["r²SCAN+SOC single point with band energies, 3 runs (20 atoms, 3×3×3 k-mesh): from 24 s (bands at 19 k-points) to 1.8 min (bands at 155 k-points) on 16 vCPUs (AMD EPYC), summing to 4.0 min.", "r²SCAN+SOC single point with band energies (20 atoms, 3×3×3 k-mesh, bands at 135 k-points): 89 s on 16 vCPUs (AMD EPYC).", "BoltzTraP2, band interpolation and Boltzmann transport (20 atoms, 13 bands, 408 irreducible k-points): 4 s on 4 vCPUs (Intel Xeon).", "BoltzTraP2, band interpolation and search for valleys (20 atoms, 13 bands, 408 irreducible k-points): 2 s on 4 vCPUs (Intel Xeon).", "Together these used 88 vCPU-minutes."]}}